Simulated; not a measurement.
{"formula": "Cd2SeS", "space_group": "I-42d", "property": "large polarons", "method": {"name": "r²SCAN+rVV10, by Fröhlich's model and Feynman's solution of it, from the band masses, the Born charges and the vibrations at Γ, with the response to a field in r²SCAN", "program": "dft", "known_error": "In our tests on six simple semiconductors and halides, the electrons' coupling lay within 20% of the value that follows from measurements in five (listed by Devreese, arXiv:cond-mat/0004497) and was half of it in CuCl (whose measured phonon we took from memory), and holes, edges of d or f bands and compounds of Pb, Bi or Po weren't tested."}, "notes": ["Spin–orbit coupling is left out. Where an edge is made of the levels of Se, other than s levels, it can change that carrier's mass severalfold, and the other values change with the mass.", "Masses are in electron masses, at the polar phonons' energy from each band edge, and α is the Fröhlich coupling. The model leaves out short-range forces, which can trap a carrier whatever its α.", "The remaining notes are on the crystal's structure and ground state.", "The gap in r²SCAN+rVV10 is typically 20 to 30% too narrow, by our tests."], "caution": "Some of these results are doubtful; see the notes after them.", "structure": {"cell": {"a": 5.976, "c": 11.94}, "sites": [["Cd", "8d", 0.2646, 0.25, 0.125], ["Se", "4a", 0, 0, 0], ["S", "4b", 0, 0, 0.5]], "relaxed_in": "r²SCAN+rVV10", "starting_structure": "a calculated one from the Alexandria database"}, "values": {"electron_frohlich_coupling": 0.445, "electron_polaron_binding_meV": 14, "electron_polaron_mass_m_e": 0.13, "hole_frohlich_coupling": 1.11, "hole_polaron_binding_meV": 35, "hole_polaron_mass_m_e": 0.99, "mean_longitudinal_polar_phonon_meV": 31}, "ground_state": {"method": "r²SCAN+rVV10", "program": "dft", "energy_above_hull_meV_per_atom": 4, "magnetic_order": "none"}, "notes_on_the_results": {"notes": ["ε∞ is 6.00 and ε₀ is 9.43, and 1/ε∞ − 1/ε₀, as a mean over directions, is 0.0607. The longitudinal polar modes that screen most lie between 24 and 36 meV.", "Electrons, at Γ: the conductivity mass is 0.12, and α uses ⟨√m⟩² = 0.12. Summed over the polar modes, α is 0.44, and with a mean phonon of 31 meV the length √(ħ/2mω) is 32.1 Å. The polaron is bound by 13.8 meV, and its mass is 0.13.", "Holes, at Γ: the conductivity mass is 0.80, and α uses ⟨√m⟩² = 0.74, over 3 bands. Summed over the polar modes, α is 1.11, and with a mean phonon of 31 meV the length √(ħ/2mω) is 12.9 Å. The polaron is bound by 34.6 meV, and its mass is 0.99. By direction and band, the masses run from about 0.11 to 2.0 or more, so one mass stands for them only roughly. The band is no ellipsoid, and by a rough estimate its warping could change the polaron's mass by a tenth to a fifth.", "Each band within 0.12 eV of an edge is calculated out to 0.4 Å⁻¹ from it, and interpolated smoothly between the calculated directions. The conductivity mass is from the carriers' mean squared speed in those bands, by Boltzmann's weights. Their kT is set to two fifths of the phonons' energy, so that a parabolic band's current would be carried at that energy.", "For the coupling and the range of masses, a band is taken as a parabola in each direction, which understates α and the polaron's mass where it flattens further out. Where it doesn't reach the phonons' energy, the parabola is fitted where it comes nearest to that, and is rough. In the coupling, a split-off band counts by its Boltzmann factor at 300 K, or is left out if it's over 0.04 eV away and flat in some direction. A polaron's mass is the conductivity mass times the factor that Feynman's whole solution gives for the ellipsoid that best fits its band.", "With so narrow a calculated gap, ε∞ and a light band's mass can be far off, and the polarons' values with them."]}, "run_times": {"this_property": ["r²SCAN+rVV10 finite-difference Γ-point phonons with their ground state (8 atoms, 147 k-points): 59 s on 16 vCPUs (AMD EPYC).", "r²SCAN DFPT permittivity and Born charges with their ground state (8 atoms, 147 k-points, 8×8×8 k-mesh for the density and further k-points of its own for the field's response): 1.9 min on 16 vCPUs (AMD EPYC).", "r²SCAN+rVV10 single point with band energies (8 atoms, 75 k-points, bands at 49 k-points): 18 s on 4 vCPUs (AMD EPYC).", "Together these used 47 vCPU-minutes."]}}